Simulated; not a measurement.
{"formula": "V5Mo4Co", "space_group": "P4/mmm", "property": "magnetocrystalline anisotropy and orbital moments", "method": {"name": "r²SCAN with spin–orbit coupling, in the projected form, by second variation, summed by tetrahedra", "program": "dft", "known_error": "On 20 ferromagnetic metals in our tests, given their measured structures and orders, it had the measured easy direction for 16 and the anisotropy constant within a factor of two for 10, but another order can reverse its sign. r²SCAN has no unique form for spins that can tilt. On 60 random magnets with small cells, in the DFT code but with smearing, older PAW data and coarser k-meshes, the spin–orbit part in its multicollinear form, which we trust less, differed from the projected form's by a median of 21%, and had the other sign for 6. In the projected form, second variation came within 10% of self-consistent runs for 56 of the 58 of those that had both."}, "notes": ["The anisotropy is for 0 K, and includes the dipolar energy. We haven't tested the orbital moments against measurements.", "An element's sites are numbered as they come in the structure.", "The remaining notes are on the crystal's structure and ground state.", "r²SCAN puts the magnetic metals Cr, Fe and Co too low in energy beside many of their compounds, so one that has been made can seem unstable, most of all where that element is among its competing phases.", "r²SCAN can give a metal moments that are too large, or that the real one lacks, and can choose the wrong order."], "caution": "Some of these results are doubtful; see the notes after them.", "structure": {"cell": {"a": 3.04, "c": 15.01}, "sites": [["V", "1a", 0, 0, 0], ["V", "2g", 0, 0, 0.2053], ["V", "2g", 0, 0, 0.4064], ["Mo", "2h", 0.5, 0.5, 0.102], ["Mo", "2h", 0.5, 0.5, 0.307], ["Co", "1d", 0.5, 0.5, 0.5]], "relaxed_in": "r²SCAN", "starting_structure": "a calculated one from the Alexandria database"}, "values": {"anisotropy_constant_MJ_per_m3": -0.034, "anisotropy_energy_meV_per_magnetic_atom": -0.029, "easy_plane_at_right_angles_to": "c", "direction_is_clear_of_the_k_point_error": true, "spin_magnetisation_T": 0.12, "orbital_moments_μB": {"spins along c": {"V2": -0.002, "V3": 0.0, "Co": 0.056}, "spins along a": {"V2": -0.002, "V3": 0.003, "Co": 0.054}}}, "ground_state": {"method": "r²SCAN", "program": "dft", "energy_above_hull_meV_per_atom": 36, "magnetic_order": "ferromagnetic", "kind_of_order_is_decided_in_this_method": false}, "notes_on_the_results": {"notes": ["Spin–orbit coupling is added to the collinear state by second variation. In r²SCAN the spin moments within atomic spheres are V2 −0.04, V3 0.10, Mo2 −0.04, Co 1.51 μB.", "The spins lie in the plane at right angles to c. Along c they cost 0.0292 meV per magnetic atom more, so K = −0.0337 MJ/m³, to within about 0.0162 from the k-points and how they are summed.", "In meV per magnetic atom, the energy along a less that along c is made of +0.0003 from spin–orbit coupling in second variation with smearing, −0.0062 from removing the smearing and −0.0233 from the dipolar fields between the atoms (without a sample's shape). Half the change in each element's spin–orbit energy is V +0.0202, Mo +0.0044, Co −0.0255. That splits what two elements cause together equally between them, and would add up to the first part if second order were exact. The shares leave out what removing the smearing adds, so they are at best a rough guide to which element causes the anisotropy.", "Orbital moments are means over a site's atoms, projected on orthogonalised (Löwdin) atomic orbitals, in second variation, and positive where parallel to the atom's spin.", "The anisotropy field 2|K|/M would be 0.72 T, but no field, magnetic hardness or energy product is given as a value where μ₀M is under 0.2 T.", "The elements' parts nearly cancel, so second variation may be far off a self-consistent result.", "The dipolar part is summed over the spin density of the run without spin–orbit coupling. It leaves out each atom's field on itself, taking an atom to be all the points that lie nearest to it. With touching spheres as the atoms, it would be −0.0229 meV per magnetic atom, in place of −0.0233.", "In its projected form, r²SCAN sees the spin density only along the direction that is being tested, so a tilt of the spins away from that direction has no exchange field.", "By the DFT code's own check, second variation's spin–orbit part may be off even in sign, through terms of higher order in the coupling or too coarse a k-mesh.", "The finest k-mesh has 2,304 points. The directions' energies are summed on it by tetrahedra, which have no smearing but converge more slowly with the k-mesh. The density, the spin and orbital moments and the elements' shares have a Gaussian smearing of 0.1 eV. The PAW data and the cutoff, of 561 eV, are the defaults of the DFT code.", "The remaining notes are on the crystal's structure and ground state.", "The magnetic order is undecided, since the lowest states are too close to rank with confidence."]}, "run_times": {"this_property": ["r²SCAN single point (10 atoms, 288 k-points, spin-polarised): 56 s on 4 vCPUs (Intel Xeon).", "NumPy and SciPy, dipolar sum over the spin density: 10 s on 4 vCPUs (Intel Xeon).", "r²SCAN single point with force-theorem magnetic anisotropy, continued from the converged state (10 atoms, 288 k-points, 2,304-point k-mesh for the non-self-consistent bands, spin-polarised): 9.2 min on 4 vCPUs (Intel Xeon).", "Together these used 41 vCPU-minutes."]}}